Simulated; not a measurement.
{"formula": "Y2Ni4RhGe3", "space_group": "P-4m2", "property": "plasma frequency and Fermi velocity", "method": {"name": "r²SCAN", "program": "The DFT code and BoltzTraP2 26.3.1", "known_error": "In our tests on 28 metals, its plasma frequencies missed the measured ones by 13% in the median and were mostly too high, most of all in the magnets Fe and FeSn, at 1.7 and 2.6 times the measured."}, "notes": ["BoltzTraP2 interpolated the bands from 140 irreducible k-points. The sums over the Fermi surface are at 300 K, without spin–orbit coupling. The plasma frequency is Drude's, unscreened. All electrons are taken to have one mean free path λ, which isn't calculated. Correlations that make electrons heavier are left out."], "values": {"plasma_frequency_eV": 3.95, "rms_fermi_velocity_1e5_m_per_s": 3.43, "resistivity_times_mean_free_path_1e-16_ohm_m2": 11.4, "lowest_plasma_frequency_eV": 2.43, "highest_plasma_frequency_eV": 4.52, "resistivity_times_mean_free_path_along_best_axis_1e-16_ohm_m2": 8.96, "resistivity_times_mean_free_path_along_worst_axis_1e-16_ohm_m2": 25.3}, "structure": {"cell": {"a": 3.96, "c": 10.017}, "sites": [["Y", "2g", 0, 0.5, 0.2506], ["Ni", "1a", 0, 0, 0], ["Ni", "1b", 0.5, 0.5, 0], ["Ni", "2g", 0, 0.5, 0.6412], ["Rh", "1c", 0.5, 0.5, 0.5], ["Ge", "1d", 0, 0, 0.5], ["Ge", "2g", 0, 0.5, 0.8721]], "relaxed_in": "r²SCAN", "starting_structure": "a calculated one from the Alexandria database"}, "ground_state": {"method": "r²SCAN", "program": "dft", "energy_above_hull_meV_per_atom": 70, "magnetic_order": "none"}, "notes_on_the_results": {"notes": ["The plasma frequency is 4.52 eV in the ab plane and 2.43 along c, with a root mean square of 3.95. On their own k-mesh, these sums have 0.79 states per eV and atom at the Fermi level.", "The resistivity times λ is 8.96 × 10⁻¹⁶ Ω m² in the ab plane and 25.3 along c, with a harmonic mean of 11.4."]}, "run_times": {"this_property": ["r²SCAN single point with band energies (10 atoms, 294 k-points, bands at 56 k-points): 25 s on 4 vCPUs (AMD EPYC).", "r²SCAN single point with band energies, 2 runs (10 atoms, 294 k-points): 12 s (bands at 140 k-points) and 24 s (bands at 320 k-points) on 16 vCPUs (AMD EPYC).", "BoltzTraP2, band interpolation and Boltzmann transport, 2 runs (10 atoms, 9 bands): 3 s (56 irreducible k-points) and 4 s (140 irreducible k-points) on 4 vCPUs (Intel Xeon).", "Together these used 12 vCPU-minutes."]}}